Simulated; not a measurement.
{"series": "on Ge(100)-(2×1), with one H on each dimer atom: a precursor of Si swaps NMe₂ for the hydrogen of Ge–H", "what_changes": "the rest of the precursor", "about": "These values are gathered from the members' own records, and the series may have further members that aren't given here. A pair of members is compared in the methods that have both. The methods disagree on it if two put it in opposite orders, each by more than any stated margin, and it's otherwise too close to tell if one is within that margin. Signs are counted likewise. A percentage is null where the mean size is within the margin. Agreement between methods doesn't show that they're right.", "quantities": [{"quantity": "the barrier from the lowest earlier minimum on the surface to the saddle, in eV", "methods_and_checks": ["Plane-wave PAW DFT on slabs in the DFT code, with no zero-point terms. A learned potential proposed the structures, r²SCAN+rVV10 converged them, and any other method is a single point on those. This sort of step hasn't been checked against measurements. Where 17 of our saddles' energies from the gas were set against experiments, mostly for small molecules on silicon and metals, r²SCAN+rVV10 was off by 0.38 eV on average (70% of their mean size), and too low in 16. On the same structures the error was 0.30 eV (55%) in rev-vdW-DF2, 0.28 eV (51%) in RPBE. RPBE has no dispersion term, so can put a state that dispersion binds, as it does a large adsorbed molecule, far too high. The methods' agreement is therefore also counted without it."], "members": [{"member": "SiH(NMe₂)₃", "note": "Its own record lists a doubt.", "r²SCAN+rVV10": 1.36, "HSE06-D3(BJ)": 1.41, "rev-vdW-DF2": 1.32, "RPBE": 2.07, "ωB97M-V": 1.4}, {"member": "SiMe₃(NMe₂)", "r²SCAN+rVV10": 1.54, "HSE06-D3(BJ)": 1.56, "rev-vdW-DF2": 1.48, "RPBE": 2.1, "ωB97M-V": 1.72}], "agreement": {"margin": 0.03, "all methods but RPBE": {"on_each_member's_sign": {"agree": 2, "disagree": 0}, "on_each_pair's_order": {"agree": 1, "disagree": 0}}, "all methods": {"on_each_member's_sign": {"agree": 2, "disagree": 0}, "on_each_pair's_order": {"agree": 0, "disagree": 0, "too_close_to_tell": 1}}, "HSE06-D3(BJ) against r²SCAN+rVV10": {"on_each_member's_sign": {"agree": 2, "disagree": 0}, "on_each_pair's_order": {"agree": 1, "disagree": 0}, "mean_difference": 0.035, "mean_absolute_difference_as_percent_of_the_mean_size": 2.4, "mean_absolute_difference_in_changes_between_members_as_percent_of_their_mean_size": 16.7}, "rev-vdW-DF2 against r²SCAN+rVV10": {"on_each_member's_sign": {"agree": 2, "disagree": 0}, "on_each_pair's_order": {"agree": 1, "disagree": 0}, "mean_difference": -0.05, "mean_absolute_difference_as_percent_of_the_mean_size": 3.4, "mean_absolute_difference_in_changes_between_members_as_percent_of_their_mean_size": 11.1}, "ωB97M-V against r²SCAN+rVV10": {"on_each_member's_sign": {"agree": 2, "disagree": 0}, "on_each_pair's_order": {"agree": 1, "disagree": 0}, "mean_difference": 0.11, "mean_absolute_difference_as_percent_of_the_mean_size": 7.6, "mean_absolute_difference_in_changes_between_members_as_percent_of_their_mean_size": 77.8}, "RPBE against r²SCAN+rVV10": {"on_each_member's_sign": {"agree": 2, "disagree": 0}, "on_each_pair's_order": {"agree": 0, "disagree": 0, "too_close_to_tell": 1}, "mean_difference": 0.635, "mean_absolute_difference_as_percent_of_the_mean_size": 43.8, "mean_absolute_difference_in_changes_between_members_as_percent_of_their_mean_size": 83.3}}}, {"quantity": "the largest rise on the whole way from the reactants to the products, any desorption included, in eV", "methods_and_checks": ["Plane-wave PAW DFT on slabs in the DFT code, with no zero-point terms. A learned potential proposed the structures, r²SCAN+rVV10 converged them, and any other method is a single point on those. This sort of step hasn't been checked against measurements. Where 17 of our saddles' energies from the gas were set against experiments, mostly for small molecules on silicon and metals, r²SCAN+rVV10 was off by 0.38 eV on average (70% of their mean size), and too low in 16. On the same structures the error was 0.30 eV (55%) in rev-vdW-DF2, 0.28 eV (51%) in RPBE. RPBE has no dispersion term, so can put a state that dispersion binds, as it does a large adsorbed molecule, far too high. The methods' agreement is therefore also counted without it."], "members": [{"member": "SiH(NMe₂)₃", "note": "Its own record lists a doubt.", "r²SCAN+rVV10": 1.36, "HSE06-D3(BJ)": 1.41, "rev-vdW-DF2": 1.32, "RPBE": 2.54, "ωB97M-V": 1.4}, {"member": "SiMe₃(NMe₂)", "r²SCAN+rVV10": 1.54, "HSE06-D3(BJ)": 1.56, "rev-vdW-DF2": 1.48, "RPBE": 2.41, "ωB97M-V": 1.72}], "agreement": {"margin": 0.03, "all methods but RPBE": {"on_each_member's_sign": {"agree": 2, "disagree": 0}, "on_each_pair's_order": {"agree": 1, "disagree": 0}}, "all methods": {"on_each_member's_sign": {"agree": 2, "disagree": 0}, "on_each_pair's_order": {"agree": 0, "disagree": 1}}, "HSE06-D3(BJ) against r²SCAN+rVV10": {"on_each_member's_sign": {"agree": 2, "disagree": 0}, "on_each_pair's_order": {"agree": 1, "disagree": 0}, "mean_difference": 0.035, "mean_absolute_difference_as_percent_of_the_mean_size": 2.4, "mean_absolute_difference_in_changes_between_members_as_percent_of_their_mean_size": 16.7}, "rev-vdW-DF2 against r²SCAN+rVV10": {"on_each_member's_sign": {"agree": 2, "disagree": 0}, "on_each_pair's_order": {"agree": 1, "disagree": 0}, "mean_difference": -0.05, "mean_absolute_difference_as_percent_of_the_mean_size": 3.4, "mean_absolute_difference_in_changes_between_members_as_percent_of_their_mean_size": 11.1}, "ωB97M-V against r²SCAN+rVV10": {"on_each_member's_sign": {"agree": 2, "disagree": 0}, "on_each_pair's_order": {"agree": 1, "disagree": 0}, "mean_difference": 0.11, "mean_absolute_difference_as_percent_of_the_mean_size": 7.6, "mean_absolute_difference_in_changes_between_members_as_percent_of_their_mean_size": 77.8}, "RPBE against r²SCAN+rVV10": {"on_each_member's_sign": {"agree": 2, "disagree": 0}, "on_each_pair's_order": {"agree": 0, "disagree": 1}, "mean_difference": 1.02, "mean_absolute_difference_as_percent_of_the_mean_size": 70.7, "mean_absolute_difference_in_changes_between_members_as_percent_of_their_mean_size": 172.2}}}, {"quantity": "the saddle's energy from the gas, in eV", "methods_and_checks": ["Plane-wave PAW DFT on slabs in the DFT code, with no zero-point terms. A learned potential proposed the structures, r²SCAN+rVV10 converged them, and any other method is a single point on those. This sort of step hasn't been checked against measurements. Where 17 of our saddles' energies from the gas were set against experiments, mostly for small molecules on silicon and metals, r²SCAN+rVV10 was off by 0.38 eV on average (70% of their mean size), and too low in 16. On the same structures the error was 0.30 eV (55%) in rev-vdW-DF2, 0.28 eV (51%) in RPBE. RPBE has no dispersion term, so can put a state that dispersion binds, as it does a large adsorbed molecule, far too high. The methods' agreement is therefore also counted without it."], "members": [{"member": "SiH(NMe₂)₃", "note": "Its own record lists a doubt.", "r²SCAN+rVV10": 0.8, "HSE06-D3(BJ)": 0.69, "rev-vdW-DF2": 0.8, "RPBE": 2.54, "ωB97M-V": 0.72}, {"member": "SiMe₃(NMe₂)", "r²SCAN+rVV10": 1.08, "HSE06-D3(BJ)": 1.0, "rev-vdW-DF2": 1.06, "RPBE": 2.41, "ωB97M-V": 1.21}], "agreement": {"margin": 0.03, "all methods but RPBE": {"on_each_member's_sign": {"agree": 2, "disagree": 0}, "on_each_pair's_order": {"agree": 1, "disagree": 0}}, "all methods": {"on_each_member's_sign": {"agree": 2, "disagree": 0}, "on_each_pair's_order": {"agree": 0, "disagree": 1}}, "HSE06-D3(BJ) against r²SCAN+rVV10": {"on_each_member's_sign": {"agree": 2, "disagree": 0}, "on_each_pair's_order": {"agree": 1, "disagree": 0}, "mean_difference": -0.095, "mean_absolute_difference_as_percent_of_the_mean_size": 10.1, "mean_absolute_difference_in_changes_between_members_as_percent_of_their_mean_size": 10.7}, "rev-vdW-DF2 against r²SCAN+rVV10": {"on_each_member's_sign": {"agree": 2, "disagree": 0}, "on_each_pair's_order": {"agree": 1, "disagree": 0}, "mean_difference": -0.01, "mean_absolute_difference_as_percent_of_the_mean_size": 1.1, "mean_absolute_difference_in_changes_between_members_as_percent_of_their_mean_size": 7.1}, "ωB97M-V against r²SCAN+rVV10": {"on_each_member's_sign": {"agree": 2, "disagree": 0}, "on_each_pair's_order": {"agree": 1, "disagree": 0}, "mean_difference": 0.025, "mean_absolute_difference_as_percent_of_the_mean_size": 11.2, "mean_absolute_difference_in_changes_between_members_as_percent_of_their_mean_size": 75.0}, "RPBE against r²SCAN+rVV10": {"on_each_member's_sign": {"agree": 2, "disagree": 0}, "on_each_pair's_order": {"agree": 0, "disagree": 1}, "mean_difference": 1.54, "mean_absolute_difference_as_percent_of_the_mean_size": 163.3, "mean_absolute_difference_in_changes_between_members_as_percent_of_their_mean_size": 146.4}}}, {"quantity": "the adsorption energy, in eV", "methods_and_checks": ["Plane-wave PAW DFT on slabs in the DFT code, with no zero-point terms. A learned potential proposed the structures, r²SCAN+rVV10 converged them, and any other method is a single point on those. This sort of step hasn't been checked against measurements. Where 17 of our saddles' energies from the gas were set against experiments, mostly for small molecules on silicon and metals, r²SCAN+rVV10 was off by 0.38 eV on average (70% of their mean size), and too low in 16. On the same structures the error was 0.30 eV (55%) in rev-vdW-DF2, 0.28 eV (51%) in RPBE. RPBE has no dispersion term, so can put a state that dispersion binds, as it does a large adsorbed molecule, far too high. The methods' agreement is therefore also counted without it."], "members": [{"member": "SiH(NMe₂)₃", "note": "Its own record lists a doubt.", "r²SCAN+rVV10": -0.57, "HSE06-D3(BJ)": -0.72, "rev-vdW-DF2": -0.52, "RPBE": 0.47, "ωB97M-V": -0.68}, {"member": "SiMe₃(NMe₂)", "r²SCAN+rVV10": -0.45, "HSE06-D3(BJ)": -0.56, "rev-vdW-DF2": -0.42, "RPBE": 0.31, "ωB97M-V": -0.51}], "agreement": {"margin": 0.03, "all methods but RPBE": {"on_each_member's_sign": {"agree": 2, "disagree": 0}, "on_each_pair's_order": {"agree": 1, "disagree": 0}}, "all methods": {"on_each_member's_sign": {"agree": 0, "disagree": 2}, "on_each_pair's_order": {"agree": 0, "disagree": 1}}, "HSE06-D3(BJ) against r²SCAN+rVV10": {"on_each_member's_sign": {"agree": 2, "disagree": 0}, "on_each_pair's_order": {"agree": 1, "disagree": 0}, "mean_difference": -0.13, "mean_absolute_difference_as_percent_of_the_mean_size": 25.5, "mean_absolute_difference_in_changes_between_members_as_percent_of_their_mean_size": 33.3}, "rev-vdW-DF2 against r²SCAN+rVV10": {"on_each_member's_sign": {"agree": 2, "disagree": 0}, "on_each_pair's_order": {"agree": 1, "disagree": 0}, "mean_difference": 0.04, "mean_absolute_difference_as_percent_of_the_mean_size": 7.8, "mean_absolute_difference_in_changes_between_members_as_percent_of_their_mean_size": 16.7}, "ωB97M-V against r²SCAN+rVV10": {"on_each_member's_sign": {"agree": 2, "disagree": 0}, "on_each_pair's_order": {"agree": 1, "disagree": 0}, "mean_difference": -0.085, "mean_absolute_difference_as_percent_of_the_mean_size": 16.7, "mean_absolute_difference_in_changes_between_members_as_percent_of_their_mean_size": 41.7}, "RPBE against r²SCAN+rVV10": {"on_each_member's_sign": {"agree": 0, "disagree": 2}, "on_each_pair's_order": {"agree": 0, "disagree": 1}, "mean_difference": 0.9, "mean_absolute_difference_as_percent_of_the_mean_size": 176.5, "mean_absolute_difference_in_changes_between_members_as_percent_of_their_mean_size": 233.3}}}, {"quantity": "the reaction energy, in eV", "methods_and_checks": ["Plane-wave PAW DFT on slabs in the DFT code, with no zero-point terms. A learned potential proposed the structures, r²SCAN+rVV10 converged them, and any other method is a single point on those. This sort of step hasn't been checked against measurements. Where 17 of our saddles' energies from the gas were set against experiments, mostly for small molecules on silicon and metals, r²SCAN+rVV10 was off by 0.38 eV on average (70% of their mean size), and too low in 16. On the same structures the error was 0.30 eV (55%) in rev-vdW-DF2, 0.28 eV (51%) in RPBE. RPBE has no dispersion term, so can put a state that dispersion binds, as it does a large adsorbed molecule, far too high. The methods' agreement is therefore also counted without it."], "members": [{"member": "SiH(NMe₂)₃", "note": "Its own record lists a doubt.", "r²SCAN+rVV10": 0.53, "HSE06-D3(BJ)": 0.48, "rev-vdW-DF2": 0.47, "RPBE": 0.65, "ωB97M-V": 0.55}, {"member": "SiMe₃(NMe₂)", "r²SCAN+rVV10": 0.35, "HSE06-D3(BJ)": 0.31, "rev-vdW-DF2": 0.31, "RPBE": 0.54, "ωB97M-V": 0.37}], "agreement": {"margin": 0.03, "all methods but RPBE": {"on_each_member's_sign": {"agree": 2, "disagree": 0}, "on_each_pair's_order": {"agree": 1, "disagree": 0}}, "all methods": {"on_each_member's_sign": {"agree": 2, "disagree": 0}, "on_each_pair's_order": {"agree": 1, "disagree": 0}}, "HSE06-D3(BJ) against r²SCAN+rVV10": {"on_each_member's_sign": {"agree": 2, "disagree": 0}, "on_each_pair's_order": {"agree": 1, "disagree": 0}, "mean_difference": -0.045, "mean_absolute_difference_as_percent_of_the_mean_size": 10.2, "mean_absolute_difference_in_changes_between_members_as_percent_of_their_mean_size": 5.6}, "rev-vdW-DF2 against r²SCAN+rVV10": {"on_each_member's_sign": {"agree": 2, "disagree": 0}, "on_each_pair's_order": {"agree": 1, "disagree": 0}, "mean_difference": -0.05, "mean_absolute_difference_as_percent_of_the_mean_size": 11.4, "mean_absolute_difference_in_changes_between_members_as_percent_of_their_mean_size": 11.1}, "ωB97M-V against r²SCAN+rVV10": {"on_each_member's_sign": {"agree": 2, "disagree": 0}, "on_each_pair's_order": {"agree": 1, "disagree": 0}, "mean_difference": 0.02, "mean_absolute_difference_as_percent_of_the_mean_size": 4.5, "mean_absolute_difference_in_changes_between_members_as_percent_of_their_mean_size": 0.0}, "RPBE against r²SCAN+rVV10": {"on_each_member's_sign": {"agree": 2, "disagree": 0}, "on_each_pair's_order": {"agree": 1, "disagree": 0}, "mean_difference": 0.155, "mean_absolute_difference_as_percent_of_the_mean_size": 35.2, "mean_absolute_difference_in_changes_between_members_as_percent_of_their_mean_size": 38.9}}}]}